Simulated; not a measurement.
{"material": "K(110) on YOF(0001) (rhombohedral oxyfluoride structure)", "family": "metal films on oxides and halides", "design": {"metal": "K(110)", "substrate": "YOF(0001)"}, "interface": "K(110) on YOF(0001) (rhombohedral oxyfluoride structure)", "metal_structure": "bcc", "model": "A clean film on a clean face, at 0 K. It is strained to a common cell with at least six of its atoms to a layer, and never to a smaller one or a multiple of that, even where the two lattices match, so it usually meets the face at many different sites. The work of adhesion is the work to part them, or twice the metal's surface energy if that is less. The contact angle follows from it by the Young–Dupré equation.", "method": "r²SCAN+rVV10 with PAW at 450 eV, in the DFT code. The learned potential PET-MAD searched for the face's reconstruction and the film's placing, and DFT relaxed the lowest that it found, with the ceramic's lower half held and the film's outer layers rigid. There is no dipole correction. Each material's crystal and surface energy, and an insulator's band edges, were calculated once beforehand, and aren't among this design's timed runs.", "check_against_measurements": {"summary": "The work of adhesion was compared with published wetting, mostly read at second hand (Harding 1970, Ogino 1973, Li 1992, Gladkikh 2015, and others). Nearly all is of liquid drops, whose works were divided by 0.78, the median ratio of the liquids' measured tensions to the calculated surface energies. On 46 pairs, changes were 0.73 J/m² off, against 0.84 for predicting none, but changes of substrate alone were no better than predicting none, and Fe, Co and Ni on silica came out about 1 J/m² too low. So the least change is supported only for a change of metal. A single contact angle, fitted to all pairs, does better, at 0.60. Pairs that reacted in the laboratory were left out, though some are allowed here, such as Ti on MgO. The angle was not scored, and the height and the barrier are unchecked. Three pairs that were found later, on Y₂O₃ and BaTiO₃, were missed by 0.4 to 0.6 J/m², and leave those figures nearly as they are. Only 16 of the listed crystals were compared, so the rest are unchecked, as are films of Sb, Bi and compounds.", "properties": {"work of adhesion": {"bar": "missed, with an error in a change of 0.73 J/m² where at most 0.45 was allowed, and 73% of signs right where 80% were needed", "least_change_taken_as_resolved": "0.8 J/m²"}}, "failed": {"a work of adhesion's change between two substrates": "an error in a change of 0.68 J/m², against a bar of 0.45 and 0.60 for predicting no change"}}, "known_limit": "The work to part is the strained film's, while the metal's surface energy is the unstrained one. The contact angle, the cap on the work of adhesion and any interface energy therefore mix the two, and may be biased where the strain changes the film's area by over 5%, as it does in this cell. The size of that bias wasn't calculated.", "work_of_adhesion_J_per_m2": 0.2, "work_to_part_J_per_m2": 0.2, "work_to_part_before_sides_relax_J_per_m2": 0.22, "work_to_part_by_PET_MAD_J_per_m2": 0.56, "given_back_as_sides_relax_J_per_m2": {"film": 0.01, "ceramic": 0.01}, "contact_angle_degrees": 61, "metal_surface_energy_J_per_m2": 0.13, "ceramic_surface_energy_mean_of_both_faces_J_per_m2": 0.68, "first_layer_above_highest_ceramic_atom_angstrom": 2.63, "first_layer_to_nearest_ceramic_atom": {"K–F": {"least_angstrom": 2.75, "mean_angstrom": 2.9, "film_atoms": 6, "film_atoms_near_the_least": 6, "near_means_within_angstrom": 0.35}, "K–Y": {"least_angstrom": 3.98, "mean_angstrom": 4.08, "film_atoms": 6, "film_atoms_near_the_least": 6, "near_means_within_angstrom": 0.35}, "K–O": {"least_angstrom": 4.13, "mean_angstrom": 4.52, "film_atoms": 6, "film_atoms_near_the_least": 2, "near_means_within_angstrom": 0.35}}, "in_the_top_angstrom_of_a_cell_of_the_bare_face": "1 F", "area_angstrom2": 111.7, "film_principal_strains": [-0.0033, -0.06], "angle_as_laid_between_film_shortest_in_plane_bond_and_face_shortest_repeat_degrees": 13.9, "k_mesh": [3, 3, 1], "electron_barrier_with_HSE06_edges_eV": 1.01, "ceramic_HSE06_gap_on_its_mesh_eV": 6.66, "barrier_range_over_the_middle_atoms_eV": 0.13, "barrier_definition": "The bulk's HSE06 conduction edge, lined up on the electrostatic potential at the slab's middle atoms, less the slab's r²SCAN+rVV10 Fermi level. The range is the span of those atoms' line-ups. That span is between single sites of a thin, relaxed slab, and isn't the mean's error. In 173 test designs the innermost atoms alone moved the mean by at most about 0.25 eV.", "bulk_HSE06_and_r2SCAN_edges_seconds_on_16_CPUs": 13, "crystals": ["YOF is indexed in R-3m, with a = 3.786 Å, c = 18.834 Å, as DFT relaxed it. It started from the Crystallography Open Database's entry 2106385, which PET-MAD relaxed first."], "structure_relaxed_by_PET_MAD": {"cell_angstrom": [[7.572, 6.558, 0.0], [-5.679, 9.836, 0.0], [0.0, 0.0, 36.185]], "elements": ["F", "F", "F", "F", "F", "F", "F", "F", "F", "Y", "Y", "Y", "Y", "Y", "Y", "Y", "Y", "Y", "O", "O", "O", "O", "O", "O", "O", "O", "O", "O", "O", "O", "O", "O", "O", "O", "O", "O", "Y", "Y", "Y", "Y", "Y", "Y", "Y", "Y", "Y", "F", "F", "F", "F", "F", "F", "F", "F", "F", "F", "F", "F", "F", "F", "F", "F", "F", "F", "Y", "Y", "Y", "Y", "Y", "Y", "Y", "Y", "Y", "O", "O", "O", "O", "O", "O", "O", "O", "O", "O", "O", "O", "O", "O", "O", "O", "O", "O", "Y", "Y", "Y", "Y", "Y", "Y", "Y", "Y", "Y", "F", "F", "F", "F", "F", "F", "F", "F", "F", "K", "K", "K", "K", "K", "K", "K", "K", "K", "K", "K", "K", "K", "K", "K", "K", "K", "K", "K", "K", "K", "K", "K", "K"], "positions_angstrom": [[3.785, 13.114, 5.5], [-1.894, 9.835, 5.5], [-0.001, 13.114, 5.5], [5.678, 9.835, 5.5], [-0.001, 6.556, 5.5], [1.892, 9.835, 5.5], [1.892, 16.393, 5.5], [1.892, 3.278, 5.5], [3.785, 6.556, 5.5], [-1.894, 7.649, 6.562], [-0.0, 10.928, 6.562], [1.892, 14.207, 6.562], [-0.0, 4.37, 6.562], [1.892, 7.649, 6.562], [3.786, 10.928, 6.562], [-3.786, 10.928, 6.562], [3.786, 4.37, 6.562], [5.678, 7.649, 6.562], [-0.001, 8.742, 7.126], [1.892, 12.021, 7.126], [-3.787, 8.742, 7.126], [1.892, 5.464, 7.126], [3.785, 8.742, 7.126], [-1.894, 5.464, 7.126], [-1.894, 12.021, 7.126], [5.678, 5.464, 7.126], [-0.001, 2.185, 7.126], [-1.893, 7.65, 8.813], [-0.0, 10.928, 8.813], [1.893, 14.207, 8.813], [-0.0, 4.371, 8.813], [1.893, 7.65, 8.813], [3.786, 10.928, 8.813], [-3.786, 10.928, 8.813], [3.786, 4.371, 8.813], [5.679, 7.65, 8.813], [-0.0, 8.743, 9.375], [1.893, 12.021, 9.375], [-3.786, 8.743, 9.375], [1.893, 5.464, 9.375], [3.786, 8.743, 9.375], [-1.893, 5.464, 9.375], [-1.893, 12.021, 9.375], [5.679, 5.464, 9.375], [-0.0, 2.185, 9.375], [-3.786, 6.558, 10.426], [-1.893, 9.836, 10.426], [0.0, 13.115, 10.426], [-1.893, 3.279, 10.426], [0.0, 6.558, 10.426], [1.893, 9.836, 10.426], [0.0, 0.0, 10.426], [1.893, 3.279, 10.426], [3.786, 6.558, 10.426], [-0.005, 8.743, 11.858], [1.889, 12.024, 11.858], [-3.788, 8.744, 11.856], [1.89, 5.47, 11.857], [3.781, 8.743, 11.856], [-1.899, 5.47, 11.857], [-1.894, 12.022, 11.859], [5.679, 5.467, 11.855], [-0.001, 2.188, 11.855], [3.78, 13.119, 12.817], [-1.902, 9.838, 12.82], [-0.002, 13.12, 12.819], [5.674, 9.837, 12.807], [-0.007, 6.562, 12.818], [1.887, 9.834, 12.814], [1.89, 16.398, 12.816], [1.893, 3.283, 12.815], [3.783, 6.557, 12.819], [-1.901, 7.654, 13.447], [-0.003, 10.926, 13.438], [1.892, 14.216, 13.437], [-0.007, 4.375, 13.427], [1.887, 7.649, 13.444], [3.779, 10.928, 13.431], [-3.791, 10.93, 13.44], [3.787, 4.376, 13.431], [5.677, 7.652, 13.434], [3.773, 13.109, 15.168], [-1.9, 9.842, 15.178], [0.002, 13.118, 15.172], [5.672, 9.835, 15.154], [-0.01, 6.555, 15.174], [1.893, 9.829, 15.173], [1.887, 16.404, 15.181], [1.894, 3.287, 15.157], [3.787, 6.559, 15.177], [-1.907, 7.649, 15.652], [-0.005, 10.92, 15.631], [1.894, 14.21, 15.64], [-0.015, 4.372, 15.619], [1.886, 7.644, 15.647], [3.776, 10.921, 15.624], [-3.79, 10.942, 15.643], [3.784, 4.373, 15.637], [5.682, 7.661, 15.632], [-0.003, 8.73, 16.916], [1.845, 12.045, 16.947], [-3.816, 8.753, 16.926], [1.891, 5.422, 16.948], [3.822, 8.696, 16.942], [-1.945, 5.445, 16.922], [-1.851, 12.082, 16.953], [5.644, 5.453, 16.995], [0.062, 2.245, 16.937], [3.075, 15.915, 19.41], [3.186, 20.155, 19.034], [1.827, 24.745, 19.51], [7.609, 19.344, 18.899], [6.139, 23.494, 19.114], [-1.188, 21.478, 19.311], [0.794, 14.723, 23.125], [0.596, 19.054, 22.9], [-0.455, 23.474, 23.247], [5.073, 17.99, 22.896], [3.98, 22.37, 23.093], [3.764, 26.763, 22.976], [3.024, 16.093, 26.936], [2.393, 20.464, 26.936], [1.762, 24.836, 26.936], [6.81, 19.371, 26.936], [6.179, 23.743, 26.936], [-2.024, 21.557, 26.936], [1.131, 14.453, 30.685], [0.5, 18.825, 30.685], [-0.131, 23.196, 30.685], [4.917, 17.732, 30.685], [4.286, 22.104, 30.685], [3.655, 26.475, 30.685]]}, "structure_relaxed_by_DFT": {"cell_angstrom": [[7.572, 6.558, 0.0], [-5.679, 9.836, 0.0], [0.0, 0.0, 36.185]], "elements": ["F", "F", "F", "F", "F", "F", "F", "F", "F", "Y", "Y", "Y", "Y", "Y", "Y", "Y", "Y", "Y", "O", "O", "O", "O", "O", "O", "O", "O", "O", "O", "O", "O", "O", "O", "O", "O", "O", "O", "Y", "Y", "Y", "Y", "Y", "Y", "Y", "Y", "Y", "F", "F", "F", "F", "F", "F", "F", "F", "F", "F", "F", "F", "F", "F", "F", "F", "F", "F", "Y", "Y", "Y", "Y", "Y", "Y", "Y", "Y", "Y", "O", "O", "O", "O", "O", "O", "O", "O", "O", "O", "O", "O", "O", "O", "O", "O", "O", "O", "Y", "Y", "Y", "Y", "Y", "Y", "Y", "Y", "Y", "F", "F", "F", "F", "F", "F", "F", "F", "F", "K", "K", "K", "K", "K", "K", "K", "K", "K", "K", "K", "K", "K", "K", "K", "K", "K", "K", "K", "K", "K", "K", "K", "K"], "positions_angstrom": [[3.785, 13.114, 5.5], [-1.894, 9.835, 5.5], [-0.001, 13.114, 5.5], [5.678, 9.835, 5.5], [-0.001, 6.556, 5.5], [1.892, 9.835, 5.5], [1.892, 16.393, 5.5], [1.892, 3.278, 5.5], [3.785, 6.556, 5.5], [-1.894, 7.649, 6.562], [-0.0, 10.928, 6.562], [1.892, 14.207, 6.562], [-0.0, 4.37, 6.562], [1.892, 7.649, 6.562], [3.786, 10.928, 6.562], [-3.786, 10.928, 6.562], [3.786, 4.37, 6.562], [5.678, 7.649, 6.562], [-0.001, 8.742, 7.126], [1.892, 12.021, 7.126], [-3.787, 8.742, 7.126], [1.892, 5.464, 7.126], [3.785, 8.742, 7.126], [-1.894, 5.464, 7.126], [-1.894, 12.021, 7.126], [5.678, 5.464, 7.126], [-0.001, 2.185, 7.126], [-1.893, 7.65, 8.813], [-0.0, 10.928, 8.813], [1.893, 14.207, 8.813], [-0.0, 4.371, 8.813], [1.893, 7.65, 8.813], [3.786, 10.928, 8.813], [-3.786, 10.928, 8.813], [3.786, 4.371, 8.813], [5.679, 7.65, 8.813], [-0.0, 8.743, 9.375], [1.893, 12.021, 9.375], [-3.786, 8.743, 9.375], [1.893, 5.464, 9.375], [3.786, 8.743, 9.375], [-1.893, 5.464, 9.375], [-1.893, 12.021, 9.375], [5.679, 5.464, 9.375], [-0.0, 2.185, 9.375], [-3.786, 6.558, 10.426], [-1.893, 9.836, 10.426], [0.0, 13.115, 10.426], [-1.893, 3.279, 10.426], [0.0, 6.558, 10.426], [1.893, 9.836, 10.426], [0.0, 0.0, 10.426], [1.893, 3.279, 10.426], [3.786, 6.558, 10.426], [-0.007, 8.734, 11.792], [1.89, 12.017, 11.79], [-3.783, 8.738, 11.788], [1.884, 5.465, 11.789], [3.776, 8.741, 11.792], [-1.901, 5.463, 11.793], [-1.891, 12.016, 11.789], [5.68, 5.464, 11.787], [-0.004, 2.186, 11.789], [3.781, 13.111, 12.842], [-1.899, 9.825, 12.838], [-0.0, 13.111, 12.825], [5.667, 9.834, 12.83], [-0.012, 6.556, 12.845], [1.886, 9.823, 12.838], [1.893, 16.392, 12.828], [1.891, 3.276, 12.826], [3.775, 6.554, 12.832], [-1.903, 7.643, 13.414], [-0.002, 10.916, 13.396], [1.895, 14.208, 13.391], [-0.01, 4.368, 13.395], [1.879, 7.64, 13.408], [3.771, 10.926, 13.402], [-3.784, 10.925, 13.389], [3.784, 4.372, 13.38], [5.673, 7.646, 13.39], [3.773, 13.108, 15.108], [-1.901, 9.825, 15.099], [-0.001, 13.113, 15.062], [5.656, 9.83, 15.078], [-0.02, 6.55, 15.112], [1.891, 9.814, 15.103], [1.895, 16.398, 15.077], [1.896, 3.275, 15.068], [3.773, 6.552, 15.085], [-1.909, 7.645, 15.685], [-0.007, 10.922, 15.639], [1.882, 14.211, 15.646], [-0.017, 4.356, 15.638], [1.887, 7.63, 15.672], [3.767, 10.913, 15.656], [-3.787, 10.939, 15.644], [3.786, 4.368, 15.634], [5.683, 7.646, 15.635], [0.002, 8.738, 16.764], [1.811, 12.041, 16.74], [-3.827, 8.781, 16.758], [1.872, 5.387, 16.742], [3.821, 8.686, 16.759], [-1.953, 5.42, 16.765], [-1.84, 12.06, 16.723], [5.668, 5.449, 16.704], [0.024, 2.211, 16.691], [3.348, 15.923, 19.456], [3.325, 20.43, 19.335], [2.045, 24.943, 19.501], [7.642, 19.327, 19.175], [6.331, 23.899, 19.459], [-0.913, 21.633, 19.462], [0.997, 14.719, 23.133], [0.675, 19.068, 23.12], [-0.212, 23.51, 23.296], [5.082, 18.0, 23.052], [4.168, 22.402, 23.196], [3.842, 26.782, 23.085], [3.062, 16.136, 27.006], [2.431, 20.508, 27.006], [1.8, 24.879, 27.006], [6.848, 19.415, 27.006], [6.217, 23.786, 27.006], [-1.986, 21.601, 27.006], [1.169, 14.497, 30.755], [0.538, 18.868, 30.755], [-0.093, 23.24, 30.755], [4.955, 17.775, 30.755], [4.324, 22.147, 30.755], [3.693, 26.519, 30.755]]}, "run_times": ["search of a film's placings with PET-MAD (132 atoms): 90 s on 16 vCPUs (AMD EPYC).", "r²SCAN+rVV10 relaxation of a slab, 5 runs (24 to 132 atoms): 54 to 988 s each on 16 vCPUs (AMD EPYC, Intel Xeon).", "r²SCAN+rVV10 levels of a slab (132 atoms): 228 s on 16 vCPUs (AMD EPYC)."]}